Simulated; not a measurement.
{"formula": "VSi2", "space_group": "P6_422", "property": "relaxed structure and ground state", "method": {"name": "r²SCAN-L", "program": "VASP 6.6.1", "in_general": "The crystal is relaxed with density functional theory in VASP, a plane-wave PAW code, using r²SCAN-L, a meta-GGA functional that takes the density's Laplacian in place of the orbitals' kinetic energy, with spin. DFT starts from a learned potential's guess (PET-MAD or PET-OMat) where that lies near the starting structure, and from the starting structure too where the guess goes far. A few collinear magnetic orders are tried wherever a moment survives, and the relaxation keeps the starting symmetry unless such an order lowers it. All this is at 0 K, for perfectly ordered crystals, without zero-point energy, spin–orbit coupling, a Hubbard U or long-range dispersion forces. VASP gives the energies, forces and stresses, and our own optimiser moves the atoms and the cell, with the stress corrected for the finite cutoff. With moments it converges badly in VASP at these settings. In our tests on 16 small magnets a tenth of its runs failed, and only four crystals had a result after four or more hours on 16 CPUs. Four elements that it doesn't take here converged in it to energies that seem too low by over 0.1 eV per atom, and a compound could do the same.", "caveats": ["In our tests this functional took one or more elements, which it isn't run on, to energies that seem too low by over 0.1 eV per atom. A compound could do the same."]}, "values": {"volume_Å3_per_atom": 12.57, "density_g_per_cm3": 4.72, "formation_energy_eV_per_atom": -0.346, "band_gap_eV": 0.0, "magnetic_order": "none"}, "structure": {"cell": {"a": 4.542, "c": 6.333}, "sites": [["V", "3c", 0.5, 0, 0], ["Si", "6i", 0.1623, 0.3246, 0]], "relaxed_in": "r²SCAN-L", "starting_structure": "a measured one from the Crystallography Open Database", "before_relaxation": {"space_group": "P6_422", "cell": {"a": 4.573, "c": 6.374}, "sites": [["V", "3c", 0.5, 0, 0], ["Si", "6i", 0.1626, 0.3252, 0]]}}, "measured": ["Measured at an unlisted temperature: a = 4.573 Å and c = 6.374 Å (Materials Research Society Symposia Proceedings 646 N4.3.1, 2001; COD 1532198). The relaxed volume is 2.0% smaller. In the measured cell, the relaxed fractional coordinates put every atom within 0.01 Å of its measured place."], "notes_on_the_results": {"notes": ["Relaxed VSi₂: space group P6_422, 9 atoms in the primitive cell, 12.57 Å³ per atom, 4.72 g/cm³", "Neighbours: V has 10 Si (4 at 2.49, 4 at 2.61 and 2 at 2.66 Å) and 4 V at 3.10 Å. Si has 5 Si (2 at 2.47, 1 at 2.55 and 2 at 2.66 Å) and 5 V (2 at 2.49, 2 at 2.61 and 1 at 2.66 Å).", "Formation energy: −0.346 eV per atom, from bcc V (space group Im-3m) and Si (space group Fd-3m).", "Magnetism: no moments. No lower state came from starting with parallel or opposed spins. The first, coarse run had moments, which died in the relaxation.", "Band gap (r²SCAN-L): none, so it is a metal. The density of states at the Fermi level, averaged over about 0.1 eV, is 0.65 per eV per atom."]}, "run_times": {"this_calculation": ["VASP, r²SCAN-L single point, 11 runs: from 58 s (9 atoms, 245 k-points, light settings) to 6.1 min (18 atoms, 147 k-points, spin-polarised, light settings) on 4 vCPUs (AMD EPYC), summing to 33 min.", "VASP, r²SCAN-L single point, 3 runs (18 atoms, spin-polarised, light settings): from 3.2 min (147 k-points) to 5.8 min (120 k-points) on 16 vCPUs, summing to 14 min.", "The learned potential PET-OMat, finite-difference Hessian to precondition DFT's relaxation, 3 runs (9 atoms): 8 s each on 4 vCPUs (AMD EPYC), summing to 24 s.", "VASP, r²SCAN-L relaxation, 3 runs (9 atoms): from 1.9 min (567 k-points, 3 steps) to 8.1 min (245 k-points, spin-polarised, 4 steps) on 16 vCPUs, summing to 18 min.", "VASP, r²SCAN-L single point with band energies (9 atoms, 567 k-points, bands at 109 k-points): 94 s on 16 vCPUs (Intel Xeon).", "Together these used 11 vCPU-hours."]}}